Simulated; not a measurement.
{"formula": "Ni4Cu2Al", "space_group": "P2_1/m", "property": "orbital make-up of the electronic states", "method": {"name": "r²SCAN, with Löwdin's projections of the states", "program": "our DFT code", "known_error": "In our tests on 61 crystals, our DFT code and VASP agreed within 0.05 eV on a centre and 1 point on a share nine times in ten, but another choice of orbitals often changes a share by 10 to 60% of itself, and typically moves a centre by 0.1 eV, or by 0.3 for an early metal's d and 0.7 for a metal's p."}, "notes": ["Our DFT code projects the states on free atoms' orbitals, made orthogonal by Löwdin's method, and our own script averages over energy, so counts and shares are approximate.", "A shell's centre is the mean energy of the middle 80% of its filled states, over all its element's atoms, and its marks are the means around their 10% and 90% points. Its count includes its share of the bonds, so a formally empty shell has one too.", "Energies are from the Fermi level, and states are counted down to −12 eV, or −17 for Al 3p. A shell may have gaps between its marks, so its centre is a mean and needn't be a level. Weight in a distant band can pull a mark far out, and the centre too.", "Densities of states are of both spins, and are converged to about 5%, except beside narrow peaks and in dips. Those at the Fermi level are averaged over about 0.1 eV, so beside a steep edge they take in its tail.", "The rest of the states lies in shells that aren't named, such as most elements' outer s, or in no orbital, as between the atoms. Most metals' empty p shells aren't projected on, so their neighbours' counts and shares take in part of that weight."], "caution": "The crystal's structure or ground state is in some doubt; see the notes after the results.", "structure": {"cell": {"a": 5.488, "b": 3.565, "c": 7.947, "beta": 96.59}, "sites": [["Ni", "2e", 0.0033, 0.25, 0.2537], ["Ni", "2e", 0.2769, 0.25, 0.6775], ["Ni", "2e", 0.5752, 0.25, 0.1103], ["Ni", "2e", 0.8627, 0.25, 0.5348], ["Cu", "2e", 0.1441, 0.25, 0.9608], ["Cu", "2e", 0.4327, 0.25, 0.3972], ["Al", "2e", 0.705, 0.25, 0.8188]], "relaxed_in": "r²SCAN", "starting_structure": "a calculated one from the Alexandria database"}, "values": {"filled_shells": {"Ni 3d": {"electrons_per_atom": 8.9, "centre_eV": -1.82, "lower_mark_eV": -3.8, "upper_mark_eV": -0.5}, "Cu 3d": {"electrons_per_atom": 9.7, "centre_eV": -3.25, "lower_mark_eV": -4.6, "upper_mark_eV": -1.5}, "Al 3p": {"electrons_per_atom": 2.6, "centre_eV": -4.26, "lower_mark_eV": -7.2, "upper_mark_eV": -1.3}}, "states_at_the_fermi_level_per_eV_per_atom": 0.73, "mean_states_per_eV_per_atom_in_ranges_from_the_fermi_level": {"−1.5 to 0 eV": 1.78, "−0.3 to 0 eV": 0.86, "0 to 0.3 eV": 0.59, "0 to 1.5 eV": 0.41}, "shares_at_the_fermi_level_percent": {"Ni 3d": 79, "Cu 3d": 6, "Al 3p": 5, "the rest": 11}, "states_at_the_fermi_level_per_eV_per_atom_of_its_element": {"Ni 3d": 1.01, "Cu 3d": 0.15, "Al 3p": 0.23}}, "ground_state": {"method": "r²SCAN", "program": "our DFT code", "energy_above_hull_meV_per_atom": 75, "magnetic_order": "antiferromagnetic", "kind_of_order_is_decided_in_this_method": false}, "notes_on_the_results": {"notes": ["Within 1.5 eV of the Fermi level the density of states, per eV and atom and averaged over about 0.1 eV, is highest (2.26) at −1.20 eV. Within 1.5 eV of the Fermi level it is lowest (0.31) at the upper end of that range.", "The remaining notes are on the crystal's structure and ground state.", "The magnetic order is undecided, since the lowest states are too close to rank with confidence. DFT often gives a metal weak moments that the real one lacks, so this one's may not be real."]}, "run_times": {"this_property": ["Our DFT code, r²SCAN single point with density of states (28 atoms, 160 k-points, 1,008-point k-mesh for the density of states, spin-polarised): 16 min on 16 vCPUs (Intel Xeon)."]}}